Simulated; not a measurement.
{"formula": "Ca2Cu(AsO4)2·2H2O", "space_group": "P2_1/c", "property": "orbital make-up of the electronic states", "method": {"name": "r²SCAN+U (U = 3 eV on Cu), with Löwdin's projections of the states", "program": "our DFT code", "known_error": "In our tests on eleven compounds of Cr to Ni, VASP's U, which acts on other orbitals than our DFT code's, gave the d states 1 to 9 points more of the valence edge, in one made the lowest empty state another band's, and moved the d states' centre up by up to 0.4 eV and the anion's p down by up to 0.6 in the five where those were compared, while another choice of orbitals often changes a share by 10 to 60% of itself."}, "notes": ["Our DFT code projects the states on free atoms' orbitals, made orthogonal by Löwdin's method, and our own script averages over energy, so counts and shares are approximate.", "A shell's centre is the mean energy of the middle 80% of its filled states, over all its element's atoms, and its marks are the means around their 10% and 90% points. Its count includes its share of the bonds, so a formally empty shell has one too.", "What a shell has below the lowest energy that is counted, as in the 2s bands of N, O and F, is left out, so its count can be short.", "Energies are from the valence-band top, and states are counted down to −12 eV, or −17 for As 4s. A shell may have gaps between its marks, so its centre is a mean and needn't be a level. Weight in a distant band can pull a mark far out, and the centre too.", "The U lowers the filled states of the shell that it acts on and raises the empty ones, so these figures depend on its size.", "The shares of the highest filled and the lowest empty state are means over any states that are degenerate with them. Those within 0.3 eV can differ, since a flatter band nearby can outweigh that state.", "The rest of the states lies in shells that aren't named, such as most elements' outer s, or in no orbital, as between the atoms. Most metals' empty p shells aren't projected on, so their neighbours' counts and shares take in part of that weight.", "The empty d shell of Ca is projected on for the shares, and not for the counts.", "The d shell of Ca is wide enough to take in part of the neighbours' states, so its weight in the filled states can be too high.", "The remaining notes are on the crystal's structure and ground state.", "In our tests on ten oxides and oxychlorides of divalent Cu, the gap in r²SCAN with a U missed measured ones by 0.4 eV on average, and was from 1.0 too narrow to 0.4 too wide.", "r²SCAN+U can choose the wrong magnetic order, or give one to a crystal that really has none."], "caution": "The crystal's structure or ground state is in some doubt; see the notes after the results.", "structure": {"cell": {"a": 5.88, "b": 12.785, "c": 5.739, "beta": 110}, "sites": [["Ca", "4e", 0.4352, 0.1226, 0.7885], ["Cu", "2a", 0, 0, 0], ["H", "4e", 0.0881, 0.206, 0.0132], ["H", "4e", 0.2863, 0.1436, 0.2161], ["As", "4e", 0.2288, 0.6217, 0.0446], ["O", "4e", 0.0447, 0.1761, 0.5223], ["O", "4e", 0.1754, 0.136, 0.0443], ["O", "4e", 0.2402, 0.5378, 0.8156], ["O", "4e", 0.3055, 0.5541, 0.3134], ["O", "4e", 0.4527, 0.7063, 0.0487]], "relaxed_in": "r²SCAN+U (U = 3 eV on Cu)", "starting_structure": "a measured one from the Crystallography Open Database"}, "values": {"filled_shells": {"Cu 3d": {"electrons_per_atom": 9.2, "centre_eV": -2.94, "lower_mark_eV": -5.1, "upper_mark_eV": -0.9}, "H 1s": {"electrons_per_atom": 0.4, "centre_eV": -7.06, "lower_mark_eV": -8.3, "upper_mark_eV": -4.0}, "As 4s": {"electrons_per_atom": 0.5, "centre_eV": -8.07, "lower_mark_eV": -8.5, "upper_mark_eV": -6.6}, "As 4p": {"electrons_per_atom": 1.2, "centre_eV": -4.29, "lower_mark_eV": -5.4, "upper_mark_eV": -2.6}, "O 2p": {"electrons_per_atom": 5.1, "centre_eV": -2.5, "lower_mark_eV": -6.5, "upper_mark_eV": -0.6}}, "shares_within_0.3_eV_of_the_valence_band_top_percent": {"O 2p": 75, "Cu 3d": 21, "Ca 3d": 1, "the rest": 3}, "shares_within_0.3_eV_of_the_conduction_band_bottom_percent": {"Cu 3d": 71, "O 2p": 22, "As 4p": 1, "Ca 3d": 1, "the rest": 5}, "shares_of_the_highest_filled_state_percent": {"O 2p": 83, "Cu 3d": 14, "Ca 3d": 1, "the rest": 2}, "shares_of_the_lowest_empty_state_percent": {"Cu 3d": 71, "O 2p": 21, "Ca 3d": 1, "As 4p": 1, "the rest": 6}, "other_spins_edge_below_the_valence_band_top_eV": 0.01, "other_spins_edge_above_the_conduction_band_bottom_eV": 1.74, "top_and_bottom_have_opposite_spins": true}, "ground_state": {"method": "r²SCAN+U", "program": "our DFT code", "energy_above_hull_meV_per_atom": 0, "magnetic_order": "ferromagnetic", "kind_of_order_is_decided_in_this_method": false}, "notes_on_the_results": {"notes": ["The remaining notes are on the crystal's structure and ground state.", "The magnetic order is undecided, since the lowest states are too close to rank with confidence.", "The electrons with a U may settle in several states, and this is the lowest that a search found in this cell."]}, "run_times": {"this_property": ["Our DFT code, r²SCAN+U single point with density of states, 2 runs (38 atoms, 75 k-points, 550-point k-mesh for the density of states, spin-polarised): 6.2 to 10 min each on 16 vCPUs (AMD EPYC).", "Of these, the runs added for the analysis of the shells (methods run: r²SCAN+U) used 99 vCPU-minutes.", "Of these, the runs added for the analysis of the band edges (methods run: r²SCAN+U) used 2.8 vCPU-hours.", "A calculation may also rest on runs that weren't added for it."]}}